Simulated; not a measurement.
{"formula": "MnRh4", "space_group": "I4/m", "property": "electric field gradients and quadrupole couplings", "method": {"name": "r²SCAN", "program": "dft", "known_error": "In our tests on 74 crystals, none a known magnet or with a U, 83 quadrupole couplings lay typically 10% from the measured ones, but small ones can be far off, and in four salts with nearly degenerate d orbitals Fe's Mössbauer splittings were mostly 1.6 to 3 times too large."}, "notes": ["The gradients are for atoms at rest. Vzz is the tensor's principal value of largest size. A coupling is the size of eQVzz/h, for the isotope's tabulated quadrupole moment Q (Stone, IAEA, INDC(NDS)-0833, 2021).", "The gradients are those of the magnetic state, whose order, uneven filling of the orbitals or slight distortion can give a site a gradient or an asymmetry that the structure's symmetry forbids. Where it makes a site's atoms differ, the largest is given. An NQR line leaves out the hyperfine field of that order, which would split it.", "The remaining notes are on the crystal's structure and ground state.", "r²SCAN can give a metal moments that are too large, or that the real one lacks, and can choose the wrong order."], "caution": "Some of these results are doubtful; see the notes after them.", "structure": {"cell": {"a": 6.003, "c": 3.81}, "sites": [["Mn", "2a", 0, 0, 0], ["Rh", "8h", 0.1987, 0.3976, 0]], "relaxed_in": "r²SCAN", "starting_structure": "a calculated one from the Alexandria database"}, "values": {"sites": {"Mn": {"Vzz_1e21_V_per_m2": 0.26, "asymmetry": 0.0, "Vzz_axis": "along c", "isotope": "55Mn", "quadrupole_coupling_size_MHz": 2.11, "highest_NQR_line_MHz": 0.633}, "Rh": {"Vzz_1e21_V_per_m2": 1.23, "asymmetry": 0.34}}}, "ground_state": {"method": "r²SCAN", "program": "dft", "energy_above_hull_meV_per_atom": 13, "magnetic_order": "antiferromagnetic"}, "notes_on_the_results": {"notes": ["By Löwdin's projections, Mn's d orbitals hold 5.50 electrons, and dxy + dx²−y² − (dxz + dyz)/2 − dz² is +0.01, with z along the axis of Vzz. These counts move charge from anions to cations, so they compare only between sites with like neighbours, and to about 0.03 electron. A positive imbalance makes Vzz more positive, but uneven p orbitals, which aren't counted, often outweigh it.", "At Rh, a coarser mesh of k-points may change the gradient by up to a quarter, or by 0.04 × 10²¹ V/m² where it is small."]}, "run_times": {"this_property": ["r²SCAN single point with electric field gradients, 2 runs (10 atoms, spin-polarised): 87 s (1,408 k-points) and 2.5 min (2,800 k-points) on 16 vCPUs (AMD EPYC).", "r²SCAN single point (10 atoms, 576 k-points, spin-polarised): 75 s on 16 vCPUs (AMD EPYC).", "Together these used 84 vCPU-minutes."]}}